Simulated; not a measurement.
{"formula": "MnPt9Sb2", "space_group": "P4/mmm", "property": "magnetocrystalline anisotropy and orbital moments", "method": {"name": "r²SCAN with spin–orbit coupling, in the projected form, by second variation, summed by tetrahedra", "program": "dft", "known_error": "On 20 ferromagnetic metals in our tests, given their measured structures and orders, it had the measured easy direction for 16 and the anisotropy constant within a factor of two for 10, but another order can reverse its sign. r²SCAN has no unique form for spins that can tilt. On 60 random magnets with small cells, in the DFT code but with smearing, older PAW data and coarser k-meshes, the spin–orbit part in its multicollinear form, which we trust less, differed from the projected form's by a median of 21%, and had the other sign for 6. In the projected form, second variation came within 10% of self-consistent runs for 56 of the 58 of those that had both."}, "notes": ["With so heavy an element, second variation can be a third off a self-consistent result.", "The anisotropy is for 0 K, and includes the dipolar energy. We haven't tested the orbital moments against measurements.", "An element's sites are numbered as they come in the structure.", "The remaining notes are on the crystal's structure and ground state.", "r²SCAN can give a metal moments that are too large, or that the real one lacks, and can choose the wrong order."], "caution": "Some of these results are doubtful; see the notes after them.", "values": {"anisotropy_constant_MJ_per_m3": 0.22, "anisotropy_energy_meV_per_magnetic_atom": 0.27, "easy_axis": "c", "direction_is_clear_of_the_k_point_error": false, "spin_magnetisation_T": 0.32, "orbital_moments_μB": {"spins along c": {"Mn": 0.03, "Pt1": 0.022, "Pt2": 0.01, "Pt3": 0.008, "Pt4": 0.027, "Sb": 0.0}, "spins along a": {"Mn": 0.028, "Pt1": 0.035, "Pt2": 0.013, "Pt3": 0.019, "Pt4": 0.019, "Sb": 0.003}}}, "structure": {"cell": {"a": 3.998, "c": 12.083}, "sites": [["Mn", "1a", 0, 0, 0], ["Pt", "1c", 0.5, 0.5, 0], ["Pt", "2e", 0, 0.5, 0.5], ["Pt", "2h", 0.5, 0.5, 0.3354], ["Pt", "4i", 0, 0.5, 0.1599], ["Sb", "2g", 0, 0, 0.3204]], "relaxed_in": "r²SCAN", "starting_structure": "a calculated one from the Alexandria database"}, "ground_state": {"method": "r²SCAN", "program": "dft", "energy_above_hull_meV_per_atom": 62, "magnetic_order": "ferromagnetic", "kind_of_order_is_decided_in_this_method": false}, "notes_on_the_results": {"notes": ["Spin–orbit coupling is added to the collinear state by second variation. In r²SCAN the spin moments within atomic spheres are Mn 4.23, Pt1 0.23, Pt3 0.07, Pt4 0.14 μB.", "The easy axis comes out as c. Spins at right angles to it, along a, cost 0.271 meV per magnetic atom more, so K = 0.224 MJ/m³, to within about 0.186 from the k-points and how they are summed. K is too near its error, so which direction is easier isn't settled.", "In meV per magnetic atom, the energy along a less that along c is made of +0.80 from spin–orbit coupling in second variation with smearing, −0.45 from removing the smearing and −0.08 from the dipolar fields between the atoms (without a sample's shape). Half the change in each element's spin–orbit energy is Mn +0.04, Pt +0.85, Sb −0.01. That splits what two elements cause together equally between them, and would add up to the first part if second order were exact. The shares leave out what removing the smearing adds, so they are at best a rough guide to which element causes the anisotropy.", "Orbital moments are means over a site's atoms, projected on orthogonalised (Löwdin) atomic orbitals, in second variation, and positive where parallel to the atom's spin.", "The anisotropy field 2|K|/M would be 1.77 T and the hardness 1.67, but no field, magnetic hardness or energy product is given as a value, since K's sign isn't settled.", "The dipolar part is summed over the spin density of the run without spin–orbit coupling. It leaves out each atom's field on itself, taking an atom to be all the points that lie nearest to it.", "In its projected form, r²SCAN sees the spin density only along the direction that is being tested, so a tilt of the spins away from that direction has no exchange field.", "The finest k-mesh has 5,400 points. The directions' energies are summed on it by tetrahedra, which have no smearing but converge more slowly with the k-mesh. The density, the spin and orbital moments and the elements' shares have a Gaussian smearing of 0.1 eV. The PAW data and the cutoff, of 627 eV, are the defaults of the DFT code.", "The remaining notes are on the crystal's structure and ground state.", "The magnetic order is undecided, since the lowest states are too close to rank with confidence."]}, "run_times": {"this_property": ["r²SCAN single point (12 atoms, 200 k-points, spin-polarised): 21 s on 8 vCPUs (Intel Xeon).", "NumPy and SciPy, dipolar sum over the spin density: 7 s on 8 vCPUs (Intel Xeon).", "r²SCAN single point with force-theorem magnetic anisotropy, continued from the converged state, 2 runs (12 atoms, 200 k-points, spin-polarised): 3.4 min (1,600-point k-mesh for the non-self-consistent bands) and 8.0 min (5,400-point k-mesh for the non-self-consistent bands) on 8 vCPUs (Intel Xeon).", "Together these used 95 vCPU-minutes."]}}